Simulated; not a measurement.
{"formula": "Rb2NbOF5", "space_group": "I4mm", "property": "electric field gradients and quadrupole couplings", "method": {"name": "r²SCAN", "program": "dft", "known_error": "In our tests on 74 crystals, 83 quadrupole couplings of various elements lay typically 10% from the measured ones, and within 25% four times in five, though small ones can be far off."}, "notes": ["The gradients are for atoms at rest. Vzz is the tensor's principal value of largest size. A coupling is the size of eQVzz/h, for the isotope's tabulated quadrupole moment Q (Stone, IAEA, INDC(NDS)-0833, 2021). A site's number counts its element's sites in the structure's order.", "The remaining notes are on the crystal's structure and ground state.", "In a wide-gap oxide of Ti, V, Nb, Ta, Mo or W, the gap in r²SCAN is typically 0 to 15% below the measured edge of absorption, by our tests."], "caution": "Some of these results are doubtful; see the notes after them.", "values": {"sites": {"Rb": {"Vzz_1e21_V_per_m2": 1.7, "asymmetry": 0.15, "isotope": "87Rb", "quadrupole_coupling_size_MHz": 5.5, "highest_NQR_line_MHz": 2.76}, "Nb": {"Vzz_1e21_V_per_m2": -10.9, "asymmetry": 0.0, "Vzz_axis": "along c (towards a neighbouring O)", "isotope": "93Nb", "quadrupole_coupling_size_MHz": 84.6, "highest_NQR_line_MHz": 14.1}, "O": {"Vzz_1e21_V_per_m2": -5.51, "asymmetry": 0.0, "isotope": "17O", "quadrupole_coupling_size_MHz": 3.41, "highest_NQR_line_MHz": 1.02}, "F1": {"Vzz_1e21_V_per_m2": 1.83, "asymmetry": 0.0}, "F2": {"Vzz_1e21_V_per_m2": 3.41, "asymmetry": 0.89}}}, "structure": {"cell": {"a": 5.991, "c": 9.407}, "sites": [["Rb", "4b", 0, 0.5, 0], ["Nb", "2a", 0, 0, 0.2525], ["O", "2a", 0, 0, 0.4395], ["F", "2a", 0, 0, 0.0301], ["F", "8c", 0.2286, 0.2286, 0.2292]], "relaxed_in": "r²SCAN", "starting_structure": "a calculated one from the Alexandria database"}, "ground_state": {"method": "r²SCAN", "program": "dft", "energy_above_hull_meV_per_atom": 30, "magnetic_order": "none"}, "notes_on_the_results": {"notes": ["By Löwdin's projections, Nb's d orbitals hold 2.90 electrons, and dxy + dx²−y² − (dxz + dyz)/2 − dz² is −0.31, with z along the axis of Vzz. These counts move charge from anions to cations, so they compare only between sites with like neighbours, and to about 0.03 electron. A positive imbalance makes Vzz more positive, but uneven p orbitals, which aren't counted, often outweigh it.", "Where the asymmetry is near 1, Vzz's sign and axis say little."]}, "run_times": {"this_property": ["r²SCAN single point with electric field gradients (9 atoms, 245 k-points): 12 s on 4 vCPUs (Intel Xeon).", "r²SCAN single point (9 atoms, 245 k-points): 13 s on 4 vCPUs (Intel Xeon).", "Together these used 1.7 vCPU-minutes."]}}